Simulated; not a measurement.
{"formula": "LiEu2H4", "space_group": "I4/mmm", "property": "electric field gradients and quadrupole couplings", "method": {"name": "r²SCAN", "program": "dft", "known_error": "In our tests on 74 crystals, none a known magnet or with a U, 83 quadrupole couplings lay typically 10% from the measured ones, but small ones can be far off, and in four salts with nearly degenerate d orbitals Fe's Mössbauer splittings were mostly 1.6 to 3 times too large."}, "notes": ["The gradients are for atoms at rest. Vzz is the tensor's principal value of largest size. A coupling is the size of eQVzz/h, for the isotope's tabulated quadrupole moment Q (Stone, IAEA, INDC(NDS)-0833, 2021). A site's number counts its element's sites in the structure's order.", "Spin–orbit coupling is left out, which can move the gradients at and beside Eu. In our tests it moved some heavy elements' by next to nothing, and Bi's in Bi₂Se₃ by over half.", "We haven't compared a gradient at Eu with measurement, so the known error doesn't cover it.", "The gradients are those of the magnetic state, whose order, uneven filling of the orbitals or slight distortion can give a site a gradient or an asymmetry that the structure's symmetry forbids. Where it makes a site's atoms differ, the largest is given. An NQR line leaves out the hyperfine field of that order, which would split it.", "Our tests had no ²H.", "The remaining notes are on the crystal's structure and ground state.", "r²SCAN puts Eu's filled 4f levels too high, which narrows the gap of a compound of divalent Eu or closes it, and its volume can be 5% too small.", "r²SCAN can choose the wrong magnetic order in a metal."], "caution": "Some of these results are doubtful; see the notes after them.", "structure": {"cell": {"a": 3.735, "c": 12.598}, "sites": [["Li", "2a", 0, 0, 0], ["Eu", "4e", 0, 0, 0.3553], ["H", "4c", 0, 0.5, 0], ["H", "4e", 0, 0, 0.1623]], "relaxed_in": "r²SCAN", "starting_structure": "a calculated one from the Alexandria database"}, "values": {"sites": {"Li": {"Vzz_1e21_V_per_m2": 0.08, "asymmetry": 0.0, "Vzz_axis": "along c (towards a neighbouring H)", "isotope": "7Li", "quadrupole_coupling_size_MHz": 0.082, "highest_NQR_line_MHz": 0.041}, "Eu": {"Vzz_1e21_V_per_m2": -1.61, "asymmetry": 0.0, "isotope": "151Eu", "quadrupole_coupling_size_MHz": 35.0, "highest_NQR_line_MHz": 10.5}, "H1": {"Vzz_1e21_V_per_m2": 0.21, "asymmetry": 0.2, "isotope": "2H", "quadrupole_coupling_size_MHz": 0.015, "highest_NQR_line_MHz": 0.012}, "H2": {"Vzz_1e21_V_per_m2": 0.16, "asymmetry": 0.0, "isotope": "2H", "quadrupole_coupling_size_MHz": 0.011, "highest_NQR_line_MHz": 0.008}}}, "ground_state": {"method": "r²SCAN", "program": "dft", "energy_above_hull_meV_per_atom": 24, "magnetic_order": "ferromagnetic"}, "notes_on_the_results": {"notes": ["At Eu, H1 and H2, a coarser mesh of k-points may change the gradient by up to a quarter, or by 0.04 × 10²¹ V/m² where it is small."]}, "run_times": {"this_property": ["r²SCAN single point with electric field gradients, 2 runs (7 atoms, spin-polarised): 29 s (2,304 k-points) and 47 s (4,608 k-points) on 16 vCPUs (Intel Xeon)."]}}